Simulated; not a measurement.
{"formula": "Ca16Mg12Zn", "space_group": "Cm", "property": "electric field gradients and quadrupole couplings", "method": {"name": "r²SCAN", "program": "dft", "known_error": "In our tests on 74 crystals, 83 quadrupole couplings of various elements lay typically 10% from the measured ones, and within 25% four times in five, though small ones can be far off."}, "notes": ["The gradients are for atoms at rest. Vzz is the tensor's principal value of largest size. A coupling is the size of eQVzz/h, for the isotope's tabulated quadrupole moment Q (Stone, IAEA, INDC(NDS)-0833, 2021). A site's number counts its element's sites in the structure's order."], "caution": "Some of these results are doubtful; see the notes after them.", "values": {"sites": {"Ca1": {"Vzz_1e21_V_per_m2": 1.17, "asymmetry": 0.8, "isotope": "43Ca", "quadrupole_coupling_size_MHz": 1.15, "highest_NQR_line_MHz": 0.23}, "Ca2": {"Vzz_1e21_V_per_m2": 0.31, "asymmetry": 0.36, "isotope": "43Ca", "quadrupole_coupling_size_MHz": 0.303, "highest_NQR_line_MHz": 0.064}, "Ca3": {"Vzz_1e21_V_per_m2": 0.76, "asymmetry": 0.69, "isotope": "43Ca", "quadrupole_coupling_size_MHz": 0.755, "highest_NQR_line_MHz": 0.153}, "Ca4": {"Vzz_1e21_V_per_m2": -0.64, "asymmetry": 0.33, "isotope": "43Ca", "quadrupole_coupling_size_MHz": 0.63, "highest_NQR_line_MHz": 0.134}, "Ca5": {"Vzz_1e21_V_per_m2": -0.43, "asymmetry": 0.85, "isotope": "43Ca", "quadrupole_coupling_size_MHz": 0.42, "highest_NQR_line_MHz": 0.083}, "Ca6": {"Vzz_1e21_V_per_m2": -1.12, "asymmetry": 0.81, "isotope": "43Ca", "quadrupole_coupling_size_MHz": 1.11, "highest_NQR_line_MHz": 0.221}, "Ca7": {"Vzz_1e21_V_per_m2": 0.92, "asymmetry": 0.79, "isotope": "43Ca", "quadrupole_coupling_size_MHz": 0.911, "highest_NQR_line_MHz": 0.182}, "Ca8": {"Vzz_1e21_V_per_m2": -0.31, "asymmetry": 0.36, "isotope": "43Ca", "quadrupole_coupling_size_MHz": 0.305, "highest_NQR_line_MHz": 0.065}, "Ca9": {"Vzz_1e21_V_per_m2": 1.16, "asymmetry": 0.28, "isotope": "43Ca", "quadrupole_coupling_size_MHz": 1.15, "highest_NQR_line_MHz": 0.244}, "Ca10": {"Vzz_1e21_V_per_m2": 0.62, "asymmetry": 0.74, "isotope": "43Ca", "quadrupole_coupling_size_MHz": 0.613, "highest_NQR_line_MHz": 0.124}, "Mg1": {"Vzz_1e21_V_per_m2": -0.39, "asymmetry": 0.4, "isotope": "25Mg", "quadrupole_coupling_size_MHz": 1.86, "highest_NQR_line_MHz": 0.541}, "Mg2": {"Vzz_1e21_V_per_m2": -0.32, "asymmetry": 0.7, "isotope": "25Mg", "quadrupole_coupling_size_MHz": 1.54, "highest_NQR_line_MHz": 0.427}, "Mg3": {"Vzz_1e21_V_per_m2": -0.43, "asymmetry": 0.27, "isotope": "25Mg", "quadrupole_coupling_size_MHz": 2.07, "highest_NQR_line_MHz": 0.613}, "Mg4": {"Vzz_1e21_V_per_m2": 0.43, "asymmetry": 0.72, "isotope": "25Mg", "quadrupole_coupling_size_MHz": 2.06, "highest_NQR_line_MHz": 0.571}, "Mg5": {"Vzz_1e21_V_per_m2": 0.3, "asymmetry": 0.53, "isotope": "25Mg", "quadrupole_coupling_size_MHz": 1.44, "highest_NQR_line_MHz": 0.413}, "Mg6": {"Vzz_1e21_V_per_m2": 0.56, "asymmetry": 0.24, "isotope": "25Mg", "quadrupole_coupling_size_MHz": 2.68, "highest_NQR_line_MHz": 0.794}, "Mg7": {"Vzz_1e21_V_per_m2": -0.19, "asymmetry": 0.15, "isotope": "25Mg", "quadrupole_coupling_size_MHz": 0.938, "highest_NQR_line_MHz": 0.28}, "Zn": {"Vzz_1e21_V_per_m2": 1.1, "asymmetry": 0.74, "Vzz_axis": "at 52° to its shortest bond (to Mg)", "isotope": "67Zn", "quadrupole_coupling_size_MHz": 3.24, "highest_NQR_line_MHz": 0.893}}}, "structure": {"cell": {"a": 12.338, "b": 17.118, "c": 10.706, "beta": 124.03}, "sites": [["Ca", "2a", 0, 0, 0], ["Ca", "2a", 0.0139, 0, 0.3514], ["Ca", "2a", 0.2994, 0, 0.0359], ["Ca", "2a", 0.4028, 0, 0.6595], ["Ca", "4b", 0.0278, 0.3023, 0.6513], ["Ca", "4b", 0.0518, 0.3845, 0.362], ["Ca", "4b", 0.2072, 0.2053, 0.0224], ["Ca", "4b", 0.3261, 0.3244, 0.3425], ["Ca", "4b", 0.3529, 0.3453, 0.749], ["Ca", "4b", 0.4446, 0.1486, 0.9332], ["Mg", "2a", 0.6504, 0, 0.1665], ["Mg", "2a", 0.8375, 0, 0.5373], ["Mg", "4b", 0.102, 0.0942, 0.6958], ["Mg", "4b", 0.1901, 0.1872, 0.5143], ["Mg", "4b", 0.2335, 0.4104, 0.9717], ["Mg", "4b", 0.2596, 0.0945, 0.3176], ["Mg", "4b", 0.5001, 0.3114, 0.1583], ["Zn", "2a", 0.6824, 0, 0.689]], "relaxed_in": "r²SCAN", "starting_structure": "a calculated one from the Alexandria database"}, "ground_state": {"method": "r²SCAN", "program": "dft", "energy_above_hull_meV_per_atom": 63, "magnetic_order": "none"}, "notes_on_the_results": {"notes": ["At Zn, a coarser mesh of k-points changes the gradient by 12%.", "At Ca1, Ca2, Ca3, Ca4, Ca5, Ca6, Ca7, Ca8, Ca9, Ca10, Mg1, Mg2, Mg3, Mg4, Mg5, Mg6 and Mg7, a coarser mesh of k-points may change the gradient by up to a quarter, or by 0.04 × 10²¹ V/m² where it is small.", "Where the asymmetry is near 1, Vzz's sign and axis say little."]}, "run_times": {"this_property": ["r²SCAN single point with electric field gradients, 2 runs (29 atoms): 54 s (60 k-points) and 77 s (105 k-points) on 16 vCPUs (Intel Xeon)."]}}